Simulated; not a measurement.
{"formula": "CoIr3", "space_group": "C2/m", "property": "altermagnetism and spin splitting", "method": {"name": "r²SCAN", "program": "dft", "known_error": "Its classing of a given order agreed with a second analysis for all 137 antiferromagnets in our tests, so it is as sure as the calculated order and structure."}, "notes": ["The values leave out spin–orbit coupling.", "The remaining notes are on the crystal's structure and ground state.", "r²SCAN puts the magnetic metals Cr, Fe and Co too low in energy beside many of their compounds, so one that has been made can seem unstable, most of all where that element is among its competing phases.", "r²SCAN can give a metal moments that are too large, or that the real one lacks, and can choose the wrong order."], "structure": {"cell": {"a": 8.836, "b": 2.693, "c": 4.62, "beta": 100.29}, "sites": [["Co", "2a", 0, 0, 0], ["Ir", "2d", 0, 0.5, 0.5], ["Ir", "4i", 0.2507, 0, 0.7532]], "relaxed_in": "r²SCAN", "starting_structure": "a calculated one from the Alexandria database"}, "values": {"is_altermagnet": false, "largest_spin_moment_within_a_sphere_μB": 1.96}, "ground_state": {"method": "r²SCAN", "program": "dft", "energy_above_hull_meV_per_atom": 4, "magnetic_order": "antiferromagnetic"}, "notes_on_the_results": {"notes": ["In the calculated order, spins are parallel out to 2.69 Å, and opposed in 2/3 of the Co–Co pairs at 4.62 Å and in all at 5.35 Å. The real crystal's pattern can be another.", "It isn't an altermagnet, since a translation takes one spin's atoms to the other's, which makes the two spins' bands the same at every k-point. None of the orders that were searched is one."]}}